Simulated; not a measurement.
{"formula": "TiGeSi", "space_group": "C2/c", "property": "phonon spectrum", "method": {"name": "harmonic phonons by finite displacements in r²SCAN", "program": "The DFT code for the forces and phonopy 4.13 for the interpolation, with our own scripts for the force constants and sums", "known_error": "In our tests on crystals that r²SCAN makes metals without moments, the entropy at 298 K was typically 2% from the measured one and at worst 13% too low (13 crystals), the highest optical frequency at Γ, without any longitudinal shift, typically 4% and at worst 14% (14), and the zone's boundary wasn't tested."}, "notes": ["The force constants are from frozen waves at 12 distinct wavevectors, on a superlattice that is at least 12 Å across.", "The electrons are smeared by 0.15 eV, which weakens any anomaly that comes from the Fermi surface.", "The sums over the modes are given whether or not the crystal survives to each temperature, and leave out anharmonicity, thermal expansion and the electrons' part.", "The k-points can move a metal's low modes far: in our tests a denser mesh raised one by half in one metal, and made a large imaginary one real in another.", "An instability that the Fermi surface causes between the calculated wavevectors could be missed, as could a weak one to a uniform strain.", "The Debye temperature is that of a Debye spectrum with the same mean frequency, and can lie far from the usual one, which rests on the sound waves.", "The dispersion's lines are in the reciprocal axes of the conventional cell, and run from Γ up to the wave that doubles the primitive cell. A point with * is interpolated, which is least sure for the lowest branches, and can make a real mode imaginary.", "Wavevectors q are in the reciprocal axes of the conventional cell. After ≡ comes the shortest equivalent one."], "values": {"has_imaginary_modes": false, "highest_frequency_cm-1": 380, "optical_frequencies_at_gamma_cm-1": [136, 138, 149, 200, 207, 216, 225, 229, 232, 278, 285, 304, 326, 361, 379], "frequencies_at_zone_boundary_cm-1": {"q = (1, 0, 0) ≡ (0, 1, 0)": [94, 123, 126, 139, 162, 163, 187, 211, 214, 217, 243, 246, 254, 283, 316, 328, 363, 380], "q = (0, 0, 1/2)": [96, 96, 158, 158, 176, 176, 213, 213, 258, 258, 263, 263, 281, 281, 306, 306, 335, 335], "q = (1/2, 1/2, 1/2)": [98, 130, 138, 173, 174, 194, 205, 207, 222, 248, 252, 277, 284, 288, 290, 296, 365, 368], "q = (1, 0, 1/2) ≡ (0, 1, 1/2)": [125, 125, 160, 160, 190, 190, 218, 218, 248, 248, 258, 258, 283, 283, 307, 307, 330, 330], "q = (1/2, 1/2, 0)": [126, 126, 138, 143, 171, 188, 196, 203, 211, 259, 259, 280, 281, 292, 315, 322, 333, 357]}, "dispersion_cm-1": {"(ζ, 0, 0)": {"ζ = 0": [0, 0, 0, 136, 138, 149, 200, 207, 216, 225, 229, 232, 278, 285, 304, 326, 361, 379], "ζ = 1/4*": [75, 79, 112, 149, 149, 175, 194, 196, 224, 226, 232, 249, 269, 290, 306, 324, 350, 371], "ζ = 1/2*": [115, 124, 139, 143, 168, 184, 191, 210, 224, 228, 262, 278, 283, 290, 314, 323, 331, 356], "ζ = 3/4*": [105, 127, 140, 149, 152, 182, 193, 212, 215, 234, 244, 253, 258, 286, 314, 331, 355, 368], "ζ = 1": [94, 123, 126, 139, 162, 163, 187, 211, 214, 217, 243, 246, 254, 283, 316, 328, 363, 380]}, "(0, ζ, 0)": {"ζ = 0": [0, 0, 0, 136, 138, 149, 200, 207, 216, 225, 229, 232, 278, 285, 304, 326, 361, 379], "ζ = 1/4*": [38, 40, 72, 136, 141, 150, 196, 210, 215, 220, 230, 238, 280, 283, 307, 325, 362, 380], "ζ = 1/2*": [69, 76, 126, 136, 144, 154, 192, 213, 213, 218, 224, 246, 281, 282, 312, 325, 362, 380], "ζ = 3/4*": [88, 105, 133, 141, 156, 160, 188, 212, 214, 219, 227, 245, 271, 282, 315, 327, 363, 380], "ζ = 1": [94, 123, 126, 139, 162, 163, 187, 211, 214, 217, 243, 246, 254, 283, 316, 328, 363, 380]}, "(0, 0, ζ)": {"ζ = 0": [0, 0, 0, 136, 138, 149, 200, 207, 216, 225, 229, 232, 278, 285, 304, 326, 361, 379], "ζ = 1/8*": [30, 41, 74, 138, 147, 155, 199, 206, 221, 226, 233, 236, 274, 287, 302, 325, 359, 377], "ζ = 1/4*": [58, 75, 131, 141, 165, 180, 199, 200, 222, 234, 248, 251, 267, 286, 299, 321, 353, 369], "ζ = 3/8*": [82, 95, 146, 163, 165, 190, 202, 220, 229, 250, 259, 270, 270, 279, 298, 315, 341, 352], "ζ = 1/2": [96, 96, 158, 158, 176, 176, 213, 213, 258, 258, 263, 263, 281, 281, 306, 306, 335, 335]}}, "density_of_states": {"bin_width_cm-1": 20, "percent_of_modes": [0, 0, 0, 1, 3, 5, 6, 8, 7, 8, 9, 8, 9, 9, 7, 7, 5, 4, 5, 0]}, "mean_frequency_cm-1": 230, "mean_frequency_by_element_cm-1": {"Ti": 258, "Ge": 170, "Si": 262}, "debye_temperature_of_the_mean_frequency_K": 441, "widest_gap_cm-1": 0, "zero_point_energy_meV_per_atom": 42.7, "vibrational_free_energy_meV_per_atom": {"50 K": 43, "100 K": 41, "200 K": 29, "298 K": 7, "600 K": -100, "1000 K": -302}, "vibrational_entropy_J_per_K_mol_atoms": {"50 K": 1.1, "100 K": 5.9, "200 K": 16.9, "298 K": 25.3, "600 K": 41.8, "1000 K": 54.3}, "isochoric_heat_capacity_J_per_K_mol_atoms": {"50 K": 3.2, "100 K": 11.4, "200 K": 19.7, "298 K": 22.3, "600 K": 24.3, "1000 K": 24.7}, "isochoric_specific_heat_at_298_K_J_per_g_K": 0.451, "mean_on_site_force_constant_N_per_m": {"Ti": 199, "Ge": 139, "Si": 121}, "rms_displacement_along_one_axis_at_298_K_Å": {"Ti": 0.06, "Ge": 0.072, "Si": 0.075}, "rms_displacement_along_one_axis_at_0_K_Å": {"Ti": 0.039, "Ge": 0.039, "Si": 0.05}, "rms_displacement_by_axis_at_298_K_Å": {"Ti": {"a": 0.058, "b": 0.064, "c": 0.056}, "Ge": {"a": 0.073, "b": 0.078, "c": 0.062}, "Si": {"a": 0.074, "b": 0.082, "c": 0.073}}}, "structure": {"cell": {"a": 4.901, "b": 8.438, "c": 4.963, "beta": 119.43}, "sites": [["Ti", "4e", 0, 0.1237, 0.25], ["Ge", "4e", 0, 0.7927, 0.25], ["Si", "4e", 0, 0.4634, 0.25]], "relaxed_in": "r²SCAN", "starting_structure": "an ordered model of a disordered alloy, made by putting other elements into a structure from the Materials Project or the Crystallography Open Database and relaxing it with the learned potential PET-OMat"}, "ground_state": {"method": "r²SCAN", "program": "dft", "energy_above_hull_meV_per_atom": 96, "magnetic_order": "none"}, "notes_on_the_results": {"notes": ["The zone's boundary is listed only where a wave doubles the cell. The softest mode there has 94% of its kinetic energy on Ge. Ge moves furthest.", "The spectrum has no gap wider than 6 cm⁻¹.", "The remaining notes are on the crystal's structure and ground state.", "Another structure of this formula, one from Alexandria in space group Cmcm, lies 40 meV per atom below the crystal."]}, "run_times": {"this_property": ["r²SCAN single point (6 atoms, 1,080 k-points): 25 s on 4 vCPUs (AMD EPYC).", "r²SCAN single point, 89 runs: from 16 s (6 atoms, 1,080 k-points) to 3.3 min (36 atoms, 180 k-points) on 16 vCPUs (AMD EPYC), summing to 2.1 h.", "phonopy, phonon spectrum and thermal properties from given force constants (6 atoms): 2 s on 4 vCPUs (AMD EPYC).", "phonopy, phonon density of states from given force constants (6 atoms): 1 s on 4 vCPUs (AMD EPYC).", "phonopy, phonon dispersion from given force constants (6 atoms): 2 s on 4 vCPUs (AMD EPYC).", "Together these used 34 vCPU-hours."]}}